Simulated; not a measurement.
{"formula": "CeGaO3", "space_group": "Pnma", "property": "a calculation that gave no result", "of": {"calculation": "a slab", "settings": {"faces": 3, "most_electrons": 3000, "hybrid_electrons": 1650, "states": true, "thickness": 12, "hybrid": true}, "face": "(1 2 1)"}, "method": {"name": "a slab, for the crystal as relaxed in r²SCAN+U (U = 1 eV on Ce)", "program": "dft"}, "notes": ["The remaining notes are on the crystal's structure and ground state.", "In our tests on UO₂, CeO₂ and CeF₃, the gap in r²SCAN+U was about 1 to 3 eV too narrow (against the measured gaps in Chen and Kaltsoyannis, J. Phys. Chem. C 126, 11426, 2022; Lukens et al., Chemical Science, 2023; and Itoh et al., Journal of Luminescence, 2009).", "r²SCAN+U can choose the wrong magnetic order, or give one to a crystal that really has none."], "caution": "The crystal's structure or ground state is in some doubt; see the notes after the results.", "structure": {"cell": {"a": 5.516, "b": 7.771, "c": 5.463}, "sites": [["Ce", "4c", 0.0296, 0.25, 0.4934], ["Ga", "4a", 0, 0, 0], ["O", "4c", 0.4863, 0.25, 0.5736], ["O", "8d", 0.2156, 0.539, 0.7154]], "relaxed_in": "r²SCAN+U (U = 1 eV on Ce)", "starting_structure": "a calculated one from the Open Quantum Materials Database"}, "ground_state": {"method": "r²SCAN+U", "program": "dft", "energy_above_hull_meV_per_atom": 0, "magnetic_order": "ferromagnetic", "kind_of_order_is_decided_in_this_method": false}, "notes_on_the_results": {"notes": ["The slab of (1 2 1) gave no values. A run needed more time or memory than it was given.", "The remaining notes are on the crystal's structure and ground state.", "The magnetic order is undecided, since the lowest states are too close to rank with confidence."]}, "run_times": {"this_calculation": ["The learned potential PET-OMat, first guess at the structure, which DFT may not use (20 atoms): 12 s on 4 vCPUs (AMD EPYC).", "The learned potential PET-OMat, screening and relaxations of candidate slabs, 3 runs (at most 96 atoms): from 2.4 min (1 face) to 7.1 min (12 faces) on 16 vCPUs (AMD EPYC), summing to 12 min.", "r²SCAN+U relaxation in a fixed cell, with its SCF unconverged, 5 runs (spin-polarised, cell with vacuum): from 3.5 min (40 atoms, 9 k-points) to 46 min (80 atoms, 6 k-points) on 16 vCPUs, summing to 2.0 h.", "r²SCAN+U relaxation in a fixed cell, unfinished, 3 runs (spin-polarised, cell with vacuum): from 5.0 h to 5.0 h (both of those: 80 atoms, 6 k-points) on 32 vCPUs, summing to 15 h.", "r²SCAN+U relaxation in a fixed cell, 2 runs (40 atoms, 9 k-points, spin-polarised, cell with vacuum, 7 steps): 68 min to 2.8 h each on 16 vCPUs.", "r²SCAN+U single point with band energies (20 atoms, 32 k-points, bands at 1 k-point, spin-polarised): 90 s on 4 vCPUs (Intel Xeon).", "HSE06 single point with band energies (20 atoms, 32 k-points, bands at 1 k-point, spin-polarised): 4.3 min on 16 vCPUs (AMD EPYC).", "Together these used 581 vCPU-hours."]}}